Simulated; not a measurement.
{"formula": "Ag3SbSe2S2", "space_group": "C2", "property": "spin–orbit splittings at the band edges", "method": {"name": "r²SCAN with spin–orbit coupling", "program": "dft", "known_error": "In our tests on 11 semiconductors with no atom heavier than tellurium, r²SCAN's split-off energies were typically 5% under the measured ones (in Carrier and Wei, arXiv:cond-mat/0403409), while its gaps are usually too narrow, and its spin splittings have had only one test against measurement (Sakano et al., arXiv:1205.3005)."}, "notes": ["The bands, and so the gap, were made self-consistent with spin–orbit coupling, with no atom moved.", "Coordinates of k are in the reciprocal axes of the conventional cell.", "The remaining notes are on the crystal's structure and ground state.", "r²SCAN+rVV10 puts Cu's and Ag's filled d levels too high, so such a compound's gap is typically 0.6 to 1.1 eV too narrow, and can close."], "caution": "Some of these results are doubtful; see the notes after them.", "structure": {"cell": {"a": 12.658, "b": 5.694, "c": 6.146, "beta": 118.6}, "sites": [["Ag", "2a", 0, 0, 0], ["Ag", "4c", 0.2189, 0.3446, 0.2693], ["Sb", "2b", 0, 0.4442, 0.5], ["Se", "4c", 0.1434, 0.1693, 0.8355], ["S", "4c", 0.1101, 0.6725, 0.3518]], "relaxed_in": "r²SCAN+rVV10", "starting_structure": "a calculated one from the Open Quantum Materials Database"}, "values": {"r²SCAN_gap_without_the_coupling_eV": 0.55, "r²SCAN_gap_with_the_coupling_eV": 0.55, "valence_top_at": "near k = (0.02, 0, 0)", "conduction_bottom_at": "near k = (0.02, 0, 0)", "valence_spin_splitting_meV": 16, "valence_spin_splitting_coefficient_α_eV_Å": 0.72, "conduction_spin_splitting_meV": 14, "conduction_spin_splitting_coefficient_α_eV_Å": 0.66}, "ground_state": {"method": "r²SCAN+rVV10", "program": "dft", "energy_above_hull_meV_per_atom": 42, "magnetic_order": "none"}, "notes_on_the_results": {"notes": ["r²SCAN's gap with the coupling, 0.55 eV, is well under HSE06's with spin–orbit coupling, 1.06, which can make the spin splittings many times too large.", "Without the coupling, neither edge is a threefold level that lies clear of the other bands, so no split-off energy is given.", "Spins at the valence edge: the band's two branches lie 16 meV apart. The edge lies 0.012 Å⁻¹ from Γ, where time reversal makes them meet, and 4.1 meV higher than the band there. Near Γ they part by 2αk, with a linear coefficient α of 0.72 eV Å roughly along [1 0 2], 0.11 along [0 1 0], and next to nothing at right angles to both. The spins keep mostly to one axis, roughly along [0 0 1]. Their component along it makes up 98% of their squared length, with each direction of k weighted by its splitting squared.", "Spins at the conduction edge: the band's two branches lie 14 meV apart. The edge lies 0.011 Å⁻¹ from Γ, where time reversal makes them meet, and 3.4 meV lower than the band there. Near Γ they part by 2αk, with a linear coefficient α of 0.66 eV Å roughly along [1 0 2], 0.26 along [1 0 −3], and next to nothing at right angles to both. The spins mix Rashba's pattern with Dresselhaus's. Their component along any one axis makes up at most 87% of their squared length, with each direction of k weighted by its splitting squared.", "The remaining notes are on the crystal's structure and ground state.", "The crystal's relaxation moved far from the starting structure."]}, "run_times": {"this_property": ["r²SCAN single point, 2 runs (8 atoms): 14 s (48 k-points) and 33 s (200 k-points) on 4 vCPUs (AMD EPYC).", "r²SCAN single point with band energies (8 atoms, 120 k-points, bands at 172 k-points): 25 s on 16 vCPUs (Intel Xeon).", "r²SCAN single point with band energies (8 atoms, 120 k-points, bands at 5 k-points): 27 s on 4 vCPUs (AMD EPYC).", "r²SCAN+SOC single point with band energies (8 atoms, 75 k-points, with a search for the band edges): 4.0 min on 16 vCPUs (AMD EPYC).", "Together these used 76 vCPU-minutes."]}}